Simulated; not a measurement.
{"formula": "LaNi4Pt", "space_group": "Cmmm", "property": "magnetic moments under pressure", "method": {"name": "r²SCAN, from cells of slightly less and more volume with the shape and atoms relaxed, at 0 K", "program": "dft", "known_error": "In our tests of r²SCAN on three strongly magnetic metals, the net moment's fall with pressure was within 12% of the measured one in two of them, but three times too small in YFe₂, and in 29 crystals whose d ln m/d ln V was 1 or more, another meta-GGA found no magnetic order in half, and typically differed by a factor of two in the rest."}, "notes": ["The values leave out spin–orbit coupling.", "The remaining notes are on the crystal's structure and ground state.", "r²SCAN can give a metal moments that are too large, or that the real one lacks, and can choose the wrong order."], "values": {"log_moment_slope_with_log_volume": 1.62, "hydrostatic_bulk_modulus_GPa": 156}, "structure": {"cell": {"a": 4.904, "b": 9.097, "c": 4.004}, "sites": [["La", "2a", 0, 0, 0], ["Ni", "4f", 0.25, 0.25, 0.5], ["Ni", "4i", 0, 0.3163, 0], ["Pt", "2c", 0.5, 0, 0.5]], "relaxed_in": "r²SCAN", "starting_structure": "a calculated one from the Materials Project"}, "ground_state": {"method": "r²SCAN", "program": "dft", "energy_above_hull_meV_per_atom": 0, "magnetic_order": "ferromagnetic"}, "notes_on_the_results": {"notes": ["With 2% less and more volume (steps of 0.02 in ln V), and the shape and atoms relaxed, in the same magnetic order, the pressure changes by +3.28 and −2.98 GPa, which is a bulk modulus of 156 GPa. Each 1% of volume changes a by 0.37%, b by 0.35% and c by 0.28%.", "The integral of the spin density's size, which is 0.44 μB per atom, changes by −3.16% when squeezed and by +3.32% when stretched, so d ln m/d ln V is 1.62. The net moment changes by −0.047 and +0.051 μB per formula unit."]}, "run_times": {"this_property": ["r²SCAN relaxation in a fixed cell, 6 runs (6 atoms, 960 k-points, spin-polarised): from 20 s (1 step) to 33 s (3 steps) on 16 vCPUs (Intel Xeon), summing to 2.8 min."]}}